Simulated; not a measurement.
{"formula": "Cs4PtS", "space_group": "P4/mmm", "property": "refractive index and optical absorption", "method": {"name": "r²SCAN with spin–orbit coupling, by independent particles, with the shift that would give HSE06's gap without the coupling, and without excitons, local fields or phonons", "program": "dft", "known_error": "In our tests it missed 15 measured gaps of compounds of Tl, Pb or Bi by 0.4 eV on average, mostly too low, and eight refractive indices were 4% too high."}, "notes": ["Each transition is smeared by 0.1 eV, which limits how well an onset is placed.", "The onsets share the error of HSE06's gap. In our tests on nine compounds of Pd, Pt or Ir without moments, none an oxide, fluoride or chloride, HSE06 missed the measured gap by 0.3 eV on average, either way.", "The remaining notes are on the crystal's structure and ground state.", "In an intermetallic compound, boride, carbide or silicide of a transition metal, the gap in r²SCAN can be too wide as well as too narrow.", "With spin–orbit coupling a gap in r²SCAN is usually too narrow, so it needn't be nearer the real one than the gap without."], "caution": "Some of these results are doubtful; see the notes after them.", "structure": {"cell": {"a": 5.763, "c": 8.118}, "sites": [["Cs", "4i", 0, 0.5, 0.2499], ["Pt", "1a", 0, 0, 0], ["S", "1d", 0.5, 0.5, 0.5]], "relaxed_in": "r²SCAN", "starting_structure": "a calculated one from the Open Quantum Materials Database"}, "values": {"refractive_index_at_long_wavelengths": 2.1, "electronic_permittivity": 4.39, "refractive_index_at_589_nm": 2.31, "refractive_index_at_589_nm_by_polarisation": {"across c": 2.32, "along c": 2.3}, "birefringence_at_long_wavelengths": 0.009, "birefringence_at_589_nm": 0.018, "abbe_number": null, "onset_of_direct_absorption_at_1_per_μm_eV": 2.0, "onset_above_band_gap_eV": 0.41, "onset_of_direct_absorption_at_10_per_μm_eV": 2.97, "direct_absorption_at_589_nm_per_μm": 1.2, "efficiency_of_an_ideal_solar_cell_0.5_μm_thick_by_direct_absorption_percent": 17.2}, "ground_state": {"method": "r²SCAN", "program": "dft", "energy_above_hull_meV_per_atom": 19, "magnetic_order": "none"}, "notes_on_the_results": {"notes": ["Every transition is moved up by 0.71 eV, which without the coupling would make the least direct gap 2.19 eV, as in HSE06. The coupling narrows r²SCAN's least direct gap by 0.39 eV, to 1.09 eV, which the shift makes 1.80 eV. It narrows r²SCAN's band gap by 0.39 eV, and the same change turns the 1.98 eV in HSE06 into 1.60 eV.", "Some polarisation reaches 1 per μm at 1.92 eV, and at 2.50 eV all of them do, a spread of 0.58 eV. By axis, it is first reached at 1.92 eV across c and 2.50 eV along c.", "Up to 9 eV, the mean ε₂, smoothed by 0.1 eV, has peaks of 7.9 at 3.9 eV and 3.0 at 6.4 eV.", "Light of 589 nm lies above the direct gap, so the index there is the real part of a complex one, which we haven't tested and which can change fast with the wavelength. The mean index rises by 0.1757 from 656 to 486 nm, for an Abbe number of 7.5, which doesn't count, since the crystal absorbs at or near those wavelengths.", "Sunlight (AM1.5G) offers 25.6 mA/cm² above the band gap of 1.60 eV, of which a film 500 nm thick on a mirror, with no reflection at its front, absorbs 14.6 by direct transitions. With only the radiative loss of a perfect absorber with that gap, a film's efficiency would be 17.2%.", "Without the coupling, by the same functional and shift, absorption would reach 1 per μm at 2.33 eV, which is 0.35 eV above its band gap of 1.98 eV; the spread between polarisations would be 0.67 eV; the index at 589 nm would be 2.28; a film's efficiency would be 12.8%.", "HSE06's own gap with the coupling is 1.79 eV, where this spectrum takes 1.60."]}, "run_times": {"this_property": ["r²SCAN single point (6 atoms, 150 k-points): 8 s on 4 vCPUs (Intel Xeon).", "HSE06 single point (6 atoms, 64 k-points): 10 s on 16 vCPUs (AMD EPYC).", "r²SCAN+SOC single point with band energies (6 atoms, 36 k-points, with a search for the band edges over many further k-points): 6 s on 16 vCPUs (AMD EPYC).", "r²SCAN+SOC single point with independent-particle optics (6 atoms, 64 k-points, 8,000-point k-mesh for the optics, 160 bands): 4.9 min on 16 vCPUs (AMD EPYC).", "r²SCAN single point with independent-particle optics (6 atoms, 64 k-points, 8,000-point k-mesh for the optics, 80 bands): 1.9 min on 16 vCPUs (Intel Xeon).", "r²SCAN single point with independent-particle optics (6 atoms, 64 k-points, 80 bands, k·p interpolation between the k-points): 24 s on 4 vCPUs (Intel Xeon).", "Together these used 1.9 vCPU-hours."]}}